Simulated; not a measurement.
{"material": "amorphous SiO₂/largely crystalline HfO₂ with an oxide layer of 75% Gd and 25% Th", "family": "dipole layers between amorphous silica and largely crystalline hafnia", "design": {"dopant": "Gd", "codopant": "Th", "share": 25}, "added_cations_1e14_per_cm2": {"Gd": 5.44, "Th": 1.81}, "method": "Learned potentials made this structure. NEP89 quenched the two films, and PET-MAD relaxed them, and then, with every mass set to 25 u, melted the middle of the stack at 5000 K, held it at 3200 K for 4.5 ps, cooled it to 1400 K in 9 ps and then to 100 K, and relaxed it. r²SCAN in VASP at 420 eV (PAW, Γ point, dipole correction) then relaxed it for up to 12 steps, towards 0.12 eV/Å. Atoms tagged 0 stayed where the potentials put them, and those tagged 2 moved as one body. A threshold shift is the vacuum step of a blank, which is the same stack with a layer of HfO₂, less this stack's. The learned potential is poor for open 4f shells, so it melted Y in place of Gd, and only the DFT relaxation tells the two apart. There Gd is trivalent, with its 4f electrons held in the core, so their levels are left out of the gap. Our DFT code has no PAW file of Eu, Gd or Yb with 4f in the core, so VASP calculated these cells. The undoped ones are our DFT code's.", "check_against_measurements": "This method missed its check: for six elements, differences between mean shifts were 0.32 V off, where 0.25 was allowed and predicting no change gives 0.44. That supports a large change's direction, and not its size. The other quantities are unchecked. Measured with Gd alone, in other stacks: about −0.35 V from a cap of unknown dose, though +0.11 V without the gate's silicon overlayer (Caraveo-Frescas et al., Applied Physics Letters, 2012). No measured shift was compared for Th.", "limits": "There is no silicon channel, gate metal or fixed charge, and the layer was put at the interface by hand. The potentials have no explicit long-range electrostatics. PET-MAD's energies favour large dipoles more than r²SCAN's do, so it probably exaggerates differences between layers. The slab's free faces can set its gap. The melt's height is fixed by an assumed volume for each oxide, which the added thickness mostly repeats.", "note": "This is one small glass. Its step scatters from glass to glass by 0.6 to 1.2 V, depending on the layer, so only the mean of many is a prediction. A state's shares are of its weight inside VASP's PAW spheres, and another division would give other shares.", "zero_of_the_shifts": "The blank only adds HfO₂ to HfO₂, which should shift nothing, yet its vacuum step lies 0.26 ± 0.05 V from that of the stack with no layer, for an unknown cause. So the zero of these shifts is unsure by about that much, and those from the blank were mostly more negative than the measured ones.", "threshold_shift_of_all_cells_V": {"mean": -0.355, "standard_error": 0.073, "cells": 128, "mean_from_the_stack_with_no_layer": -0.09}, "r2SCAN": {"vacuum_step_hafnia_less_silica_eV": -2.239, "slab_gap_eV": 3.871, "highest_filled_state_shares": {"O": 0.97, "Si": 0.0, "Hf": 0.0, "Gd": 0.03, "Th": 0.0}, "lowest_empty_state_shares": {"O": 0.14, "Si": 0.0, "Hf": 0.81, "Gd": 0.01, "Th": 0.03}, "threshold_shift_V": 0.236, "largest_force_left_eV_per_angstrom": 0.316, "dopants": {"Gd": {"effective_coordination_number": 5.52, "oxygen_bond_angstrom": 2.301, "share_of_its_oxygens_on_Si": 0.62, "share_of_its_oxygens_on_Hf": 0.42}, "Th": {"effective_coordination_number": 7.61, "oxygen_bond_angstrom": 2.401, "share_of_its_oxygens_on_Si": 0.12, "share_of_its_oxygens_on_Hf": 0.88}}, "Si_O_Si_bridges": 40, "oxygens_on_one_Si": 16, "O_O_bonds": 0}, "structure_from_the_learned_potentials": {"cell_angstrom": [10.5, 10.5, 30.0], "elements": "O O Si O Si Si Si O O O O Si O O O O O O O Si O Si O Si O Si Si O O Si O Si O O O O O Si O O Si O Si Si O O Si O O O O Si Si O O O Si O Si O O O O O O O O Si O Si Si O Hf O O Hf O Hf O O Hf O Hf O O O O O Hf Hf O O Hf O O O O Hf O O Hf O O O O O O O Hf Hf O O O O Hf O Hf O Hf Hf O O Hf Hf Hf O O Hf O O Hf O Hf O O O O Hf O Hf O O O O O Gd O O Th O Gd O O O O O O Gd Gd Th Gd O O Gd O", "tags": "011100011011011010010101011011011011110001000101111110110001100010011101221111111222212112211211212112111122122121222221122211212222211122112121111111111111111111111", "positions_angstrom": [[1.367, 3.552, 9.23], [0.201, 4.855, 11.195], [6.873, 4.89, 9.77], [6.629, 5.488, 13.568], [2.68, 0.043, 7.435], [1.785, 3.06, 7.734], [7.221, 2.867, 6.118], [5.034, 2.116, 12.307], [9.066, 9.668, 11.198], [1.906, 1.447, 7.667], [6.66, 10.28, 11.827], [5.73, 6.157, 12.401], [5.672, 4.278, 8.822], [9.602, 5.855, 13.504], [5.675, 7.796, 12.483], [3.459, 10.0, 8.781], [5.332, 0.331, 14.12], [0.466, 3.497, 6.808], [2.461, 7.602, 8.76], [4.269, 8.598, 12.231], [6.526, 1.433, 5.717], [0.08, 6.066, 12.212], [8.234, 2.994, 7.471], [7.746, 10.373, 10.619], [9.153, 5.465, 6.741], [3.55, 3.218, 16.728], [9.103, 0.087, 15.714], [6.089, 9.77, 6.951], [7.866, 1.433, 10.404], [5.461, 0.616, 12.496], [8.081, 5.749, 9.059], [0.001, 8.947, 11.114], [1.982, 2.994, 11.837], [5.876, 3.805, 6.331], [3.316, 8.112, 13.436], [10.261, 7.347, 11.282], [6.045, 5.771, 10.884], [0.878, 3.427, 10.776], [10.291, 7.312, 8.054], [7.688, 7.738, 7.529], [4.943, 3.433, 7.642], [1.973, 0.439, 14.259], [8.811, 6.591, 7.862], [9.366, 3.856, 6.588], [3.839, 0.305, 6.287], [3.668, 8.063, 10.849], [5.399, 0.698, 6.684], [3.794, 3.334, 15.12], [10.106, 2.435, 10.758], [7.651, 10.133, 15.047], [4.199, 5.711, 12.992], [2.918, 6.554, 13.632], [8.565, 2.632, 11.221], [5.242, 8.067, 8.741], [7.738, 3.887, 10.646], [2.881, 6.128, 15.19], [3.756, 8.474, 9.312], [8.5, 3.417, 5.199], [6.584, 8.789, 8.119], [6.778, 1.998, 15.602], [1.516, 6.244, 12.971], [1.533, 9.385, 7.138], [3.312, 3.668, 7.432], [7.314, 9.8, 9.168], [10.044, 9.718, 14.741], [0.505, 9.265, 9.531], [5.182, 1.82, 7.874], [1.078, 9.631, 14.123], [8.47, 2.705, 12.825], [6.292, 0.472, 15.382], [1.046, 8.33, 8.317], [0.86, 9.335, 12.472], [8.448, 9.655, 23.267], [4.95, 0.591, 24.794], [4.993, 6.849, 20.894], [4.924, 5.383, 19.46], [10.469, 4.239, 18.948], [6.474, 2.996, 17.3], [3.389, 6.707, 18.938], [8.469, 4.089, 21.098], [8.54, 0.152, 19.263], [10.195, 5.523, 22.985], [1.443, 4.404, 23.271], [3.198, 0.267, 22.982], [3.196, 5.515, 22.976], [2.882, 9.266, 18.887], [10.198, 0.272, 22.974], [8.529, 1.577, 20.747], [1.374, 0.214, 19.632], [6.698, 6.991, 24.367], [1.446, 0.589, 24.795], [4.991, 4.176, 21.161], [6.748, 7.952, 20.567], [1.443, 3.032, 24.745], [5.653, 10.204, 16.667], [8.406, 9.367, 21.106], [4.942, 3.033, 24.749], [10.41, 2.894, 17.102], [3.195, 2.989, 22.789], [1.316, 1.623, 21.073], [6.793, 2.769, 20.683], [8.445, 5.843, 24.801], [4.892, 9.344, 20.943], [1.553, 9.374, 21.174], [1.388, 4.179, 21.122], [4.989, 1.706, 20.718], [10.196, 8.246, 22.788], [6.696, 8.244, 22.784], [10.18, 2.918, 20.646], [10.197, 6.993, 24.373], [4.947, 5.842, 24.79], [6.476, 6.735, 18.792], [10.198, 2.996, 22.787], [4.55, 2.045, 17.333], [3.198, 6.988, 24.364], [3.197, 8.241, 22.78], [10.198, 1.74, 24.369], [6.698, 0.272, 22.977], [6.698, 1.738, 24.372], [3.158, 2.734, 20.741], [8.634, 6.911, 20.24], [8.448, 0.59, 24.795], [1.447, 9.655, 23.266], [3.197, 1.738, 24.373], [3.254, 8.053, 20.592], [6.893, 9.303, 19.044], [8.446, 8.285, 24.74], [1.629, 5.427, 19.216], [4.946, 8.283, 24.738], [8.449, 3.031, 24.742], [4.946, 4.4, 23.27], [6.698, 5.519, 22.979], [8.447, 4.407, 23.272], [6.841, 1.486, 18.851], [5.087, 7.359, 16.33], [10.378, 1.495, 18.878], [1.449, 8.283, 24.739], [4.948, 9.654, 23.266], [2.914, 1.389, 19.193], [10.157, 8.082, 20.749], [1.449, 5.842, 24.796], [4.551, 4.478, 17.272], [6.692, 2.993, 22.791], [9.954, 4.506, 15.989], [3.204, 4.179, 19.352], [0.045, 6.627, 15.544], [9.723, 1.585, 15.772], [1.139, 6.437, 17.518], [8.432, 5.427, 18.271], [1.322, 6.908, 20.528], [2.958, 7.692, 16.851], [1.969, 3.129, 17.064], [8.487, 3.141, 17.782], [8.739, 10.15, 17.25], [4.164, 10.193, 12.078], [10.257, 9.413, 19.284], [7.014, 4.675, 16.264], [8.319, 4.165, 14.32], [5.097, 5.41, 15.3], [4.86, 0.26, 18.891], [3.092, 2.08, 13.364], [8.718, 7.046, 16.734], [6.522, 4.106, 19.119], [6.934, 8.345, 16.964], [1.5, 8.398, 15.19]]}, "structure_after_r2SCAN": {"cell_angstrom": [10.5, 10.5, 30.0], "elements": "O O Si O Si Si Si O O O O Si O O O O O O O Si O Si O Si O Si Si O O Si O Si O O O O O Si O O Si O Si Si O O Si O O O O Si Si O O O Si O Si O O O O O O O O Si O Si Si O Hf O O Hf O Hf O O Hf O Hf O O O O O Hf Hf O O Hf O O O O Hf O O Hf O O O O O O O Hf Hf O O O O Hf O Hf O Hf Hf O O Hf Hf Hf O O Hf O O Hf O Hf O O O O Hf O Hf O O O O O Gd O O Th O Gd O O O O O O Gd Gd Th Gd O O Gd O", "tags": "011100011011011010010101011011011011110001000101111110110001100010011101221111111222212112211211212112111122122121222221122211212222211122112121111111111111111111111", "positions_angstrom": [[1.367, 3.552, 9.23], [0.249, 5.244, 10.855], [6.811, 4.986, 9.755], [6.578, 5.618, 13.373], [2.68, 0.043, 7.435], [1.785, 3.06, 7.734], [7.221, 2.867, 6.118], [4.871, 2.342, 11.781], [9.134, 10.081, 11.124], [1.906, 1.447, 7.667], [6.678, 10.565, 11.699], [5.692, 6.352, 12.241], [5.672, 4.278, 8.822], [9.6, 5.795, 13.299], [5.726, 7.995, 12.415], [3.459, 10.0, 8.781], [5.219, 0.857, 13.825], [0.466, 3.497, 6.808], [2.461, 7.602, 8.76], [4.306, 8.777, 12.153], [6.526, 1.433, 5.717], [-0.006, 6.278, 12.032], [8.234, 2.994, 7.471], [7.758, 10.6, 10.49], [9.153, 5.465, 6.741], [3.522, 3.564, 16.513], [9.023, 0.508, 15.36], [6.089, 9.77, 6.951], [7.841, 1.65, 10.133], [5.393, 0.906, 12.164], [8.081, 5.749, 9.059], [-0.056, 9.156, 11.076], [1.83, 3.417, 11.895], [5.876, 3.805, 6.331], [3.363, 8.366, 13.397], [9.944, 7.633, 11.361], [5.95, 5.994, 10.714], [0.797, 3.711, 10.723], [10.291, 7.312, 8.054], [7.688, 7.738, 7.529], [4.943, 3.433, 7.642], [1.977, 0.749, 14.107], [8.811, 6.591, 7.862], [9.366, 3.856, 6.588], [3.839, 0.305, 6.287], [3.669, 8.084, 10.853], [5.399, 0.698, 6.684], [3.798, 3.684, 14.91], [9.996, 2.775, 10.816], [7.57, 10.53, 14.702], [4.128, 5.972, 12.816], [2.847, 6.821, 13.452], [8.428, 2.75, 11.172], [5.242, 8.067, 8.741], [7.591, 4.072, 10.797], [2.742, 6.38, 15.004], [3.756, 8.474, 9.312], [8.5, 3.417, 5.199], [6.584, 8.789, 8.119], [6.74, 2.39, 15.33], [1.415, 6.638, 12.79], [1.533, 9.385, 7.138], [3.312, 3.668, 7.432], [7.314, 9.8, 9.168], [9.995, 10.146, 14.433], [0.505, 9.265, 9.531], [5.182, 1.82, 7.874], [1.054, 9.964, 13.941], [8.226, 2.584, 12.752], [6.221, 0.875, 15.068], [1.046, 8.33, 8.317], [0.925, 9.551, 12.326], [8.416, 9.946, 22.917], [4.918, 0.881, 24.444], [4.967, 7.164, 20.581], [4.894, 5.691, 19.16], [10.453, 4.506, 18.671], [6.452, 3.292, 17.082], [3.33, 6.991, 18.677], [8.439, 4.375, 20.78], [8.501, 0.464, 18.929], [10.163, 5.814, 22.636], [1.411, 4.694, 22.921], [3.166, 0.558, 22.633], [3.164, 5.805, 22.626], [2.853, 9.567, 18.587], [10.166, 0.563, 22.625], [8.509, 1.875, 20.408], [1.335, 0.509, 19.313], [6.665, 7.281, 24.018], [1.413, 0.88, 24.446], [4.966, 4.481, 20.844], [6.724, 8.246, 20.217], [1.411, 3.322, 24.396], [5.596, 10.589, 16.348], [8.375, 9.669, 20.774], [4.91, 3.323, 24.399], [10.376, 3.184, 16.86], [3.163, 3.279, 22.439], [1.267, 1.918, 20.748], [6.761, 3.065, 20.366], [8.412, 6.133, 24.452], [4.854, 9.648, 20.606], [1.506, 9.68, 20.845], [1.353, 4.474, 20.808], [4.946, 2.019, 20.388], [10.164, 8.536, 22.439], [6.664, 8.534, 22.435], [10.137, 3.205, 20.33], [10.165, 7.284, 24.024], [4.914, 6.132, 24.441], [6.441, 7.042, 18.48], [10.166, 3.287, 22.438], [4.53, 2.397, 17.1], [3.165, 7.278, 24.014], [3.164, 8.531, 22.43], [10.166, 2.03, 24.019], [6.666, 0.562, 22.628], [6.665, 2.028, 24.023], [3.116, 3.019, 20.413], [8.605, 7.229, 19.908], [8.416, 0.88, 24.445], [1.414, 9.945, 22.917], [3.165, 2.028, 24.024], [3.222, 8.344, 20.283], [6.867, 9.621, 18.712], [8.414, 8.575, 24.391], [1.592, 5.725, 18.944], [4.914, 8.573, 24.388], [8.416, 3.322, 24.393], [4.914, 4.69, 22.92], [6.665, 5.809, 22.629], [8.415, 4.697, 22.923], [6.788, 1.778, 18.575], [5.014, 7.722, 16.088], [10.362, 1.789, 18.551], [1.417, 8.574, 24.39], [4.916, 9.944, 22.917], [2.868, 1.682, 18.884], [10.119, 8.394, 20.41], [1.417, 6.132, 24.447], [4.495, 4.834, 17.064], [6.66, 3.283, 22.442], [9.867, 4.819, 15.889], [3.169, 4.478, 19.072], [0.044, 6.859, 15.235], [9.591, 2.037, 15.415], [1.052, 6.715, 17.289], [8.431, 5.73, 17.944], [1.278, 7.22, 20.236], [2.878, 8.065, 16.609], [1.933, 3.45, 16.803], [8.455, 3.399, 17.582], [8.691, 10.571, 16.908], [4.188, 10.337, 11.841], [10.212, 9.73, 18.95], [6.991, 4.976, 16.089], [8.242, 4.19, 14.172], [5.073, 5.754, 15.111], [4.809, 0.561, 18.588], [3.112, 2.376, 13.189], [8.687, 7.356, 16.409], [6.491, 4.421, 18.845], [6.92, 8.689, 16.614], [1.402, 8.746, 15.018]]}, "run_times": ["melt and quench of 2 cells with the learned potential PET-MAD, 64 runs (165 atoms): 2,091 to 6,829 s each on 4 vCPUs (AMD EPYC, Intel Xeon).", "r²SCAN relaxation in VASP, 128 runs (165 atoms): 1,042 to 4,880 s each on 16 vCPUs (AMD EPYC, Intel Xeon).", "HSE06 single point in VASP, 4 runs (165 atoms): 1,781 to 2,546 s each on 16 vCPUs (AMD EPYC)."]}